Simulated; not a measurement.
{"material": "amorphous Hf₀.₈Al₀.₂O₁.₉ on GaAs", "family": "amorphous insulators on silicon, germanium and other cubic channels", "design": {"channel": "GaAs", "host": "Hf", "guest": "Al", "share": 0.2, "nitrogen": 0}, "what": "one periodic stack of amorphous Hf₀.₈Al₀.₂O₁.₉ and GaAs(001), with two interfaces", "formula": "Al8Ga48Hf32As40O88", "method": "A stack is periodic, with two abrupt interfaces on GaAs(001), and has no native oxide, interlayer, hydrogen or fixed charge. Both of the channel's faces end in Ga. The insulator has just enough extra anions to take the electrons of the faces' cut bonds. The insulator was melted and quenched between the faces by the learned potential PET-MAD, with every mass set to 25 u, under restraints that keep the channel whole, its back bonds free of anions, the anions apart and the film unpolarised. Then r²SCAN relaxed it for up to about eight steps at one k-point, with the channel's inner planes held, and lined up the two sides by the potentials at their atoms. The insulator's edges are medians over 6 cells of the glass alone, which PET-MAD quenched and r²SCAN relaxed. They are from PBE0 with 1/ε∞ of exact exchange, in one snapshot of PET-MAD's zero-point and 300 K vibrations. The channel's edges are HSE06's at r²SCAN's lattice, with the valence edge raised as spin–orbit coupling raises r²SCAN's. The code is our DFT code, but for the channel's lattice and spin–orbit shift and the glass's ε∞, which are VASP's.", "check_against_measurements": {"summary": "This method failed its check, against internal photoemission from one group on 12 channels and photoemission from seven groups on silicon. Between channels, a change in the insulator's conduction edge over the channel's valence edge was 0.68 eV off (root mean square), where 0.5 was allowed and predicting no change gives 0.70. A change of insulator was 0.69 eV off for electrons, against 0.64, and 0.87 for holes, against 0.92. Without silica, both were about twice as far off as predicting no change. Against internal photoemission, the conduction edges of insulators other than silica lay 0.5 eV too low on silicon, on average, and 0.5 eV too high on germanium. Barriers for holes were 0.7 eV too high on average, and Al₂O₃'s and HfO₂'s on silicon 0.9 to 2.3 eV too high. Nine of the alloy channels weren't compared, SiGe among them. The channel's gap, which the barrier for electrons subtracts, is unchecked, as are the density, the permittivity and the bonds.", "properties": {}}, "caveats": ["The potential feels no long-range field, and it sets where the ions near the interface end up, and so the interface's dipole. Melting eight pairs again in r²SCAN moved their mean barriers by up to 0.7 eV, and the standard errors leave that out.", "A stack has a gap if r²SCAN gives it over 0.3 eV at its one k-point. The others are averaged in, and the mean is unsound if they are the majority.", "By our own rule, a cell is partly crystallised if its cations' strongest Bragg peak is over half a perfect crystal's. Glassy ones have 0.15 to 0.4 of it, and some lie between.", "The hybrid's gaps of these glasses can miss those of real films by about 2 eV either way. Silica's is 9.9 eV against a measured 8.9 (Afanas'ev and Stesmans, 2000)."], "this_stack": {"electron_barrier_ev": 2.592, "hole_barrier_ev": 2.567, "r2scan_gap_at_one_k_point_ev": 1.712}, "mean_of_all_stacks": {"electron_barrier_ev": 2.229, "hole_barrier_ev": 2.929, "percent_with_a_gap": 100.0}, "partly_crystallised": false, "strongest_bragg_peak_of_the_cations": 0.186, "mean_atom_of_the_channel_faces": {"bonds_to_insulator_anions": 1.875, "bonds_to_insulator_cations": 0.125, "bonds_along_the_face": 0.0, "share_with_under_four_bonds": 0.25}, "largest_force_left_ev_angstrom": 0.165, "quench_ps": 13.8, "structure_from_learned_potential": {"lattice_angstrom": [[11.336, 0.0, 0.0], [0.0, 11.336, 0.0], [0.0, 0.0, 30.06]], "sites_fractional": [["Ga", 0.98, 0.0547, 0.4872], ["Ga", 0.2315, 0.2341, 0.4711], ["Ga", 0.9608, 0.4599, 0.4718], ["Ga", 0.2541, 0.7722, 0.4461], ["Ga", 0.4541, 0.9668, 0.4708], ["Ga", 0.7438, 0.2571, 0.4608], ["Ga", 0.5046, 0.5087, 0.4749], ["Ga", 0.7185, 0.7171, 0.4709], ["As", 0.1167, 0.3701, 0.4254], ["As", 0.3641, 0.1184, 0.4238], ["As", 0.0923, 0.8876, 0.4254], ["As", 0.3721, 0.6134, 0.422], ["As", 0.6094, 0.3803, 0.4214], ["As", 0.8686, 0.1196, 0.4227], ["As", 0.6133, 0.8672, 0.4274], ["As", 0.8662, 0.614, 0.4257], ["Ga", 0.9988, 0.2462, 0.3765], ["Ga", 0.2379, 0.9946, 0.377], ["Ga", 0.9927, 0.7447, 0.3779], ["Ga", 0.2421, 0.4924, 0.3765], ["Ga", 0.492, 0.244, 0.377], ["Ga", 0.7414, 0.9898, 0.3779], ["Ga", 0.4982, 0.7456, 0.3762], ["Ga", 0.7452, 0.4971, 0.3758], ["As", 0.125, 0.125, 0.33], ["As", 0.375, 0.375, 0.33], ["As", 0.125, 0.625, 0.33], ["As", 0.375, 0.875, 0.33], ["As", 0.625, 0.125, 0.33], ["As", 0.875, 0.375, 0.33], ["As", 0.625, 0.625, 0.33], ["As", 0.875, 0.875, 0.33], ["Ga", 0.0, 0.0, 0.2828], ["Ga", 0.25, 0.25, 0.2828], ["Ga", 0.0, 0.5, 0.2828], ["Ga", 0.25, 0.75, 0.2828], ["Ga", 0.5, 0.0, 0.2828], ["Ga", 0.75, 0.25, 0.2828], ["Ga", 0.5, 0.5, 0.2828], ["Ga", 0.75, 0.75, 0.2828], ["As", 0.125, 0.375, 0.2357], ["As", 0.375, 0.125, 0.2357], ["As", 0.125, 0.875, 0.2357], ["As", 0.375, 0.625, 0.2357], ["As", 0.625, 0.375, 0.2357], ["As", 0.875, 0.125, 0.2357], ["As", 0.625, 0.875, 0.2357], ["As", 0.875, 0.625, 0.2357], ["Ga", 0.0, 0.25, 0.1886], ["Ga", 0.25, 0.0, 0.1886], ["Ga", 0.0, 0.75, 0.1886], ["Ga", 0.25, 0.5, 0.1886], ["Ga", 0.5, 0.25, 0.1886], ["Ga", 0.75, 0.0, 0.1886], ["Ga", 0.5, 0.75, 0.1886], ["Ga", 0.75, 0.5, 0.1886], ["As", 0.125, 0.125, 0.1414], ["As", 0.375, 0.375, 0.1414], ["As", 0.125, 0.625, 0.1414], ["As", 0.375, 0.875, 0.1414], ["As", 0.625, 0.125, 0.1414], ["As", 0.875, 0.375, 0.1414], ["As", 0.625, 0.625, 0.1414], ["As", 0.875, 0.875, 0.1414], ["Ga", 0.9918, 0.0056, 0.0944], ["Ga", 0.251, 0.2529, 0.0973], ["Ga", 0.9984, 0.501, 0.092], ["Ga", 0.2553, 0.7429, 0.0949], ["Ga", 0.5057, 0.9989, 0.0945], ["Ga", 0.7522, 0.2562, 0.0903], ["Ga", 0.505, 0.5047, 0.091], ["Ga", 0.7474, 0.7526, 0.0893], ["As", 0.1364, 0.3743, 0.0466], ["As", 0.3888, 0.1405, 0.0537], ["As", 0.1209, 0.8704, 0.0531], ["As", 0.3875, 0.6482, 0.0408], ["As", 0.6195, 0.3748, 0.0425], ["As", 0.8877, 0.134, 0.0405], ["As", 0.6252, 0.8937, 0.0387], ["As", 0.8682, 0.6175, 0.0393], ["Ga", 0.0627, 0.2176, 0.9965], ["Ga", 0.2554, 0.0067, 0.0207], ["Ga", 0.9893, 0.7664, 0.0035], ["Ga", 0.3061, 0.468, 0.0119], ["Ga", 0.4813, 0.2506, 0.9894], ["Ga", 0.7292, 0.0516, 0.9918], ["Ga", 0.4734, 0.8169, 0.9859], ["Ga", 0.725, 0.4978, 0.988], ["O", 0.2688, 0.4442, 0.8444], ["Hf", 0.9066, 0.5945, 0.6613], ["O", 0.7881, 0.6505, 0.6074], ["O", 0.5099, 0.5737, 0.852], ["O", 0.7052, 0.4462, 0.5602], ["O", 0.1765, 0.1055, 0.9772], ["O", 0.8093, 0.9718, 0.8425], ["Hf", 0.6582, 0.6057, 0.5676], ["Hf", 0.7703, 0.1452, 0.8276], ["O", 0.3963, 0.3859, 0.9757], ["Hf", 0.0278, 0.2215, 0.7444], ["O", 0.7878, 0.7419, 0.8924], ["Hf", 0.1112, 0.4236, 0.8155], ["O", 0.4981, 0.2213, 0.578], ["Hf", 0.3411, 0.5893, 0.8246], ["O", 0.2612, 0.718, 0.852], ["Hf", 0.5161, 0.9502, 0.8291], ["O", 0.7228, 0.2992, 0.7981], ["Hf", 0.0481, 0.4717, 0.5834], ["Hf", 0.2623, 0.9646, 0.7518], ["Hf", 0.8857, 0.9, 0.9032], ["O", 0.5712, 0.6427, 0.6966], ["O", 0.2855, 0.2698, 0.5294], ["Hf", 0.4502, 0.2029, 0.8719], ["O", 0.1182, 0.1348, 0.4991], ["Hf", 0.0995, 0.1233, 0.8432], ["O", 0.8292, 0.7389, 0.6906], ["O", 0.6404, 0.4948, 0.7687], ["O", 0.3994, 0.0934, 0.7708], ["O", 0.4592, 0.3214, 0.8145], ["O", 0.8095, 0.2305, 0.8852], ["O", 0.2995, 0.7443, 0.5828], ["Al", 0.4373, 0.2228, 0.6368], ["O", 0.603, 0.6234, 0.4979], ["O", 0.0408, 0.2886, 0.8553], ["O", 0.9927, 0.5067, 0.8637], ["Al", 0.5871, 0.1214, 0.5488], ["O", 0.7775, 0.7319, 0.5276], ["Hf", 0.935, 0.3605, 0.9018], ["O", 0.5663, 0.228, 0.7352], ["O", 0.0085, 0.6391, 0.6022], ["O", 0.0582, 0.7981, 0.5337], ["O", 0.6184, 0.8183, 0.8423], ["O", 0.365, 0.942, 0.9795], ["O", 0.8486, 0.2553, 0.7068], ["O", 0.0648, 0.6013, 0.6893], ["O", 0.4112, 0.3823, 0.6206], ["O", 0.6482, 0.5919, 0.95], ["Hf", 0.1503, 0.8448, 0.8589], ["Hf", 0.456, 0.767, 0.7302], ["Al", 0.4066, 0.3419, 0.5612], ["O", 0.9138, 0.433, 0.6269], ["O", 0.1434, 0.0795, 0.7312], ["O", 0.1699, 0.5707, 0.7818], ["Hf", 0.8397, 0.9189, 0.6809], ["O", 0.3046, 0.4755, 0.6967], ["Al", 0.6973, 0.2747, 0.9257], ["O", 0.6789, 0.2138, 0.5155], ["O", 0.253, 0.1625, 0.874], ["O", 0.0766, 0.2793, 0.6791], ["O", 0.5928, 0.4032, 0.6806], ["O", 0.8175, 0.6926, 0.7905], ["O", 0.033, 0.3015, 0.9467], ["O", 0.1871, 0.9984, 0.5769], ["O", 0.6766, 0.036, 0.5858], ["Hf", 0.7027, 0.351, 0.7296], ["O", 0.4083, 0.8644, 0.7885], ["O", 0.5052, 0.7826, 0.9287], ["Hf", 0.9112, 0.7618, 0.5698], ["O", 0.9877, 0.7803, 0.8534], ["O", 0.4498, 0.4452, 0.5239], ["O", 0.1784, 0.9723, 0.8129], ["O", 0.6733, 0.9628, 0.6798], ["Al", 0.4174, 0.7391, 0.6192], ["O", 0.0495, 0.2756, 0.5887], ["Hf", 0.6133, 0.4278, 0.8325], ["O", 0.3875, 0.6247, 0.7608], ["Hf", 0.1735, 0.168, 0.5677], ["O", 0.9782, 0.8135, 0.9484], ["O", 0.6465, 0.0128, 0.7782], ["O", 0.4132, 0.0146, 0.8755], ["Hf", 0.7603, 0.8688, 0.7917], ["O", 0.0043, 0.3827, 0.7655], ["O", 0.8224, 0.2195, 0.5876], ["Al", 0.7711, 0.3149, 0.5467], ["O", 0.8645, 0.9341, 0.7444], ["O", 0.8619, 0.8881, 0.61], ["O", 0.5961, 0.1187, 0.8492], ["O", 0.9093, 0.0198, 0.5378], ["O", 0.0386, 0.5043, 0.5203], ["O", 0.6435, 0.1845, 0.9685], ["Hf", 0.8775, 0.6389, 0.8503], ["O", 0.9454, 0.1438, 0.7975], ["Hf", 0.2317, 0.3471, 0.6582], ["Hf", 0.6128, 0.6812, 0.8964], ["O", 0.4984, 0.0266, 0.5211], ["O", 0.228, 0.8018, 0.7316], ["O", 0.8037, 0.5044, 0.7052], ["O", 0.5835, 0.3251, 0.8898], ["O", 0.4243, 0.1773, 0.9367], ["O", 0.3663, 0.6891, 0.6725], ["O", 0.202, 0.4587, 0.6087], ["O", 0.0217, 0.0117, 0.8813], ["Hf", 0.2173, 0.8526, 0.5471], ["O", 0.4192, 0.9368, 0.708], ["O", 0.5198, 0.1018, 0.6543], ["O", 0.5124, 0.8549, 0.6139], ["O", 0.8994, 0.0752, 0.6457], ["O", 0.1973, 0.2699, 0.78], ["O", 0.363, 0.2532, 0.6928], ["Hf", 0.9208, 0.2567, 0.6443], ["O", 0.8541, 0.3468, 0.4951], ["O", 0.2106, 0.8998, 0.9137], ["O", 0.6285, 0.7942, 0.7516], ["O", 0.791, 0.3901, 0.9452], ["O", 0.782, 0.9899, 0.9403], ["O", 0.7424, 0.5237, 0.8597], ["Al", 0.5873, 0.9768, 0.6294], ["Hf", 0.294, 0.044, 0.9277], ["Hf", 0.5472, 0.058, 0.7226], ["O", 0.3244, 0.865, 0.4894], ["Hf", 0.3719, 0.2608, 0.7603], ["O", 0.2825, 0.2049, 0.6174], ["Hf", 0.4696, 0.5167, 0.6653], ["Hf", 0.2134, 0.6278, 0.7211], ["O", 0.5107, 0.6094, 0.6065], ["Hf", 0.7129, 0.636, 0.7357], ["Al", 0.8368, 0.0481, 0.5892]]}, "structure_after_r2scan": {"lattice_angstrom": [[11.336, 0.0, 0.0], [0.0, 11.336, 0.0], [0.0, 0.0, 30.06]], "sites_fractional": [["Ga", 0.9906, 0.0449, 0.488], ["Ga", 0.2374, 0.231, 0.4732], ["Ga", 0.9663, 0.4561, 0.4746], ["Ga", 0.2571, 0.7698, 0.4479], ["Ga", 0.4608, 0.9623, 0.4732], ["Ga", 0.7491, 0.2535, 0.4628], ["Ga", 0.5092, 0.5056, 0.4779], ["Ga", 0.7238, 0.7128, 0.4738], ["As", 0.1208, 0.3678, 0.4272], ["As", 0.3697, 0.1157, 0.4259], ["As", 0.0965, 0.8868, 0.4267], ["As", 0.3754, 0.6113, 0.4239], ["As", 0.6134, 0.3774, 0.4236], ["As", 0.8728, 0.1169, 0.4245], ["As", 0.6179, 0.8637, 0.4291], ["As", 0.8699, 0.6108, 0.4277], ["Ga", 0.9993, 0.2461, 0.3774], ["Ga", 0.2409, 0.9968, 0.3776], ["Ga", 0.9925, 0.7443, 0.3786], ["Ga", 0.243, 0.4927, 0.3772], ["Ga", 0.4937, 0.2444, 0.3776], ["Ga", 0.7428, 0.9903, 0.3786], ["Ga", 0.4996, 0.7459, 0.377], ["Ga", 0.7462, 0.497, 0.3768], ["As", 0.125, 0.125, 0.33], ["As", 0.375, 0.375, 0.33], ["As", 0.125, 0.625, 0.33], ["As", 0.375, 0.875, 0.33], ["As", 0.625, 0.125, 0.33], ["As", 0.875, 0.375, 0.33], ["As", 0.625, 0.625, 0.33], ["As", 0.875, 0.875, 0.33], ["Ga", 0.0, 0.0, 0.2828], ["Ga", 0.25, 0.25, 0.2828], ["Ga", 0.0, 0.5, 0.2828], ["Ga", 0.25, 0.75, 0.2828], ["Ga", 0.5, 0.0, 0.2828], ["Ga", 0.75, 0.25, 0.2828], ["Ga", 0.5, 0.5, 0.2828], ["Ga", 0.75, 0.75, 0.2828], ["As", 0.125, 0.375, 0.2357], ["As", 0.375, 0.125, 0.2357], ["As", 0.125, 0.875, 0.2357], ["As", 0.375, 0.625, 0.2357], ["As", 0.625, 0.375, 0.2357], ["As", 0.875, 0.125, 0.2357], ["As", 0.625, 0.875, 0.2357], ["As", 0.875, 0.625, 0.2357], ["Ga", 0.0, 0.25, 0.1886], ["Ga", 0.25, 0.0, 0.1886], ["Ga", 0.0, 0.75, 0.1886], ["Ga", 0.25, 0.5, 0.1886], ["Ga", 0.5, 0.25, 0.1886], ["Ga", 0.75, 0.0, 0.1886], ["Ga", 0.5, 0.75, 0.1886], ["Ga", 0.75, 0.5, 0.1886], ["As", 0.125, 0.125, 0.1414], ["As", 0.375, 0.375, 0.1414], ["As", 0.125, 0.625, 0.1414], ["As", 0.375, 0.875, 0.1414], ["As", 0.625, 0.125, 0.1414], ["As", 0.875, 0.375, 0.1414], ["As", 0.625, 0.625, 0.1414], ["As", 0.875, 0.875, 0.1414], ["Ga", 0.9927, 0.0043, 0.0941], ["Ga", 0.2498, 0.2546, 0.0973], ["Ga", 0.9975, 0.5023, 0.0919], ["Ga", 0.2543, 0.7439, 0.0948], ["Ga", 0.5058, 0.999, 0.0949], ["Ga", 0.7542, 0.2542, 0.0905], ["Ga", 0.5057, 0.5037, 0.0907], ["Ga", 0.7493, 0.7512, 0.0892], ["As", 0.1332, 0.3755, 0.0472], ["As", 0.3887, 0.1415, 0.0551], ["As", 0.1212, 0.8703, 0.0523], ["As", 0.3888, 0.6502, 0.0419], ["As", 0.6223, 0.3713, 0.0431], ["As", 0.8904, 0.1351, 0.0414], ["As", 0.6285, 0.8924, 0.0412], ["As", 0.8698, 0.6163, 0.0386], ["Ga", 0.0629, 0.2201, 0.9959], ["Ga", 0.2555, 0.0086, 0.0212], ["Ga", 0.9964, 0.7613, 0.0017], ["Ga", 0.3025, 0.4715, 0.0139], ["Ga", 0.4826, 0.2471, 0.9909], ["Ga", 0.7358, 0.0435, 0.9936], ["Ga", 0.4735, 0.8224, 0.9894], ["Ga", 0.7332, 0.4872, 0.9874], ["O", 0.287, 0.4394, 0.854], ["Hf", 0.919, 0.586, 0.6656], ["O", 0.7987, 0.6391, 0.6102], ["O", 0.5307, 0.5685, 0.8555], ["O", 0.7152, 0.4352, 0.5652], ["O", 0.1766, 0.1073, 0.9788], ["O", 0.8164, 0.9606, 0.8455], ["Hf", 0.6687, 0.5955, 0.5696], ["Hf", 0.7738, 0.1339, 0.8283], ["O", 0.4024, 0.3881, 0.9832], ["Hf", 0.027, 0.2311, 0.7501], ["O", 0.7974, 0.724, 0.893], ["Hf", 0.1352, 0.4124, 0.8217], ["O", 0.5078, 0.2111, 0.5803], ["Hf", 0.3555, 0.5821, 0.8296], ["O", 0.2831, 0.7027, 0.8641], ["Hf", 0.5225, 0.9495, 0.8329], ["O", 0.729, 0.2896, 0.8], ["Hf", 0.0587, 0.4655, 0.5875], ["Hf", 0.277, 0.9496, 0.7632], ["Hf", 0.895, 0.8861, 0.9027], ["O", 0.5781, 0.6349, 0.6998], ["O", 0.2955, 0.2642, 0.532], ["Hf", 0.4542, 0.2019, 0.8729], ["O", 0.1249, 0.1329, 0.5015], ["Hf", 0.1076, 0.0978, 0.8364], ["O", 0.8382, 0.7296, 0.6939], ["O", 0.6535, 0.4882, 0.7725], ["O", 0.4098, 0.0903, 0.7775], ["O", 0.4724, 0.3207, 0.8168], ["O", 0.8126, 0.2153, 0.8868], ["O", 0.3098, 0.7397, 0.5861], ["Al", 0.4456, 0.2104, 0.6382], ["O", 0.6099, 0.6181, 0.5012], ["O", 0.0557, 0.2699, 0.8563], ["O", 0.0145, 0.4976, 0.8675], ["Al", 0.5974, 0.1115, 0.5507], ["O", 0.7863, 0.7223, 0.5307], ["Hf", 0.9386, 0.3508, 0.8979], ["O", 0.5783, 0.2191, 0.7381], ["O", 0.0207, 0.6315, 0.6081], ["O", 0.0691, 0.7862, 0.5377], ["O", 0.625, 0.8189, 0.8475], ["O", 0.3748, 0.9521, 0.9831], ["O", 0.8631, 0.2517, 0.7106], ["O", 0.0738, 0.591, 0.697], ["O", 0.4209, 0.3712, 0.6233], ["O", 0.6571, 0.5853, 0.9507], ["Hf", 0.161, 0.821, 0.8717], ["Hf", 0.4653, 0.7594, 0.7323], ["Al", 0.4181, 0.3334, 0.5632], ["O", 0.9298, 0.4234, 0.6327], ["O", 0.1462, 0.0811, 0.7651], ["O", 0.1907, 0.5629, 0.7885], ["Hf", 0.8495, 0.909, 0.6832], ["O", 0.3173, 0.4632, 0.701], ["Al", 0.7037, 0.2629, 0.9273], ["O", 0.6885, 0.2049, 0.5182], ["O", 0.2579, 0.1495, 0.8713], ["O", 0.0911, 0.2596, 0.6852], ["O", 0.5996, 0.398, 0.6856], ["O", 0.821, 0.6827, 0.794], ["O", 0.0316, 0.3058, 0.9473], ["O", 0.198, 0.9909, 0.5792], ["O", 0.688, 0.0278, 0.5887], ["Hf", 0.7133, 0.3459, 0.733], ["O", 0.4173, 0.8557, 0.7933], ["O", 0.5134, 0.782, 0.9339], ["Hf", 0.921, 0.7493, 0.5727], ["O", 0.999, 0.7622, 0.8553], ["O", 0.4614, 0.4424, 0.5283], ["O", 0.2061, 0.9351, 0.8249], ["O", 0.6837, 0.9554, 0.6835], ["Al", 0.4273, 0.7304, 0.6221], ["O", 0.0648, 0.2672, 0.5946], ["Hf", 0.6298, 0.4192, 0.836], ["O", 0.4004, 0.6214, 0.7651], ["Hf", 0.1832, 0.1593, 0.569], ["O", 0.9992, 0.7937, 0.9447], ["O", 0.6565, 0.0071, 0.7818], ["O", 0.4241, 0.0089, 0.8813], ["Hf", 0.7676, 0.8594, 0.7938], ["O", 0.006, 0.3835, 0.7746], ["O", 0.8355, 0.2117, 0.5906], ["Al", 0.781, 0.3056, 0.5491], ["O", 0.8735, 0.9241, 0.7469], ["O", 0.8739, 0.8783, 0.6124], ["O", 0.5997, 0.1153, 0.8524], ["O", 0.922, 0.0149, 0.5401], ["O", 0.0378, 0.4996, 0.525], ["O", 0.6465, 0.1711, 0.9696], ["Hf", 0.8908, 0.6225, 0.8513], ["O", 0.9405, 0.1404, 0.8003], ["Hf", 0.2421, 0.3352, 0.6612], ["Hf", 0.6174, 0.6834, 0.8999], ["O", 0.5074, 0.0134, 0.5251], ["O", 0.2375, 0.794, 0.7368], ["O", 0.8135, 0.4959, 0.7087], ["O", 0.5883, 0.3194, 0.8936], ["O", 0.4196, 0.1832, 0.9383], ["O", 0.3735, 0.6801, 0.6756], ["O", 0.2107, 0.4538, 0.6145], ["O", 0.0328, 0.9931, 0.8804], ["Hf", 0.2271, 0.8448, 0.549], ["O", 0.4255, 0.9329, 0.7145], ["O", 0.53, 0.092, 0.6569], ["O", 0.5234, 0.8454, 0.6212], ["O", 0.9084, 0.0659, 0.649], ["O", 0.2203, 0.2937, 0.7775], ["O", 0.3742, 0.2384, 0.6945], ["Hf", 0.9356, 0.2461, 0.6472], ["O", 0.8595, 0.3421, 0.4975], ["O", 0.2201, 0.8918, 0.9245], ["O", 0.6354, 0.7862, 0.7553], ["O", 0.7975, 0.3746, 0.9485], ["O", 0.8016, 0.9679, 0.9467], ["O", 0.7793, 0.4822, 0.8628], ["Al", 0.5999, 0.9688, 0.6322], ["Hf", 0.2938, 0.0455, 0.9275], ["Hf", 0.557, 0.0506, 0.7249], ["O", 0.3301, 0.8604, 0.4914], ["Hf", 0.3891, 0.2586, 0.7615], ["O", 0.2912, 0.1939, 0.6197], ["Hf", 0.4776, 0.5076, 0.6672], ["Hf", 0.2267, 0.6178, 0.7261], ["O", 0.5218, 0.6023, 0.6096], ["Hf", 0.7208, 0.6283, 0.7377], ["Al", 0.8488, 0.0394, 0.5912]]}, "definitions": "The barrier for holes is the channel's valence edge less the insulator's, and that for electrons is the insulator's conduction edge less the channel's. By our own rule, the glass's valence edge passes over one filled level for every 20 anions, which in oxides usually puts it 0.2 to 0.7 eV under the highest, and with nitrogen can put it further. Its conduction edge passes over up to as many empty levels that are spread over fewer than ten atoms.", "run_times": ["r²SCAN and HSE06 on the channel's crystal in our DFT code (8 atoms): 46 s on 16 vCPUs (Intel Xeon).", "melt, quench and vibrations of the glass with PET-MAD, 6 runs (116 atoms): 1,861 to 2,797 s each on 4 vCPUs (AMD EPYC).", "r²SCAN relaxation of the glass in our DFT code, 6 runs (116 atoms): 190 to 754 s each on 16 vCPUs (AMD EPYC, Intel Xeon).", "levels of the glass in our DFT code, once with HSE06 and twice with dielectric-dependent PBE0, 6 runs (116 atoms): 586 to 992 s each on 16 vCPUs (AMD EPYC, Intel Xeon).", "melt and quench of the insulator on the channel with PET-MAD, 10 runs (216 atoms): 429 to 3,243 s each on 16 vCPUs (AMD EPYC, Intel Xeon).", "r²SCAN relaxation of the stack in our DFT code, 10 runs (216 atoms): 249 to 667 s each on 16 vCPUs (AMD EPYC, Intel Xeon)."]}